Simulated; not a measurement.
{"formula": "CuMoF6", "space_group": "P-1", "property": "relaxed structure and formation energy", "method": {"name": "r²SCAN+U (U = 2.7 eV on Mo)", "program": "dft", "known_error": "On oxides and halides with a U in our tests, it missed measured formation enthalpies by 0.03 eV per atom and volumes by 1% on average. Its competing phases and elements may have used any of our builds. Put on one zero, their energies agreed within 0.13 meV per atom in nine of ten, but about one magnetic run in fifty ended in another state."}, "notes": ["The hull is built from a list of measured and predicted phases of these elements, in the same method. Most of those were relaxed by a learned potential and then loosely by DFT, which in a few left the potential's cell as it was.", "The energies of the metals with a U, and of O₂, F₂ and Cl₂, each have a shift that is fitted to measured formation enthalpies.", "In our tests on fluorides of Cr and Co, the method favoured the metal's higher valence by about 0.2 eV per metal atom, which bears on the energy above the hull.", "A label such as F1 counts that element's sites, in the structure's order.", "The formation energy is relative to fcc Cu, Mo's fitted energy and F₂'s fitted energy.", "The gap in r²SCAN+U may be too narrow, but a U on Mo or W can also open a gap in a crystal that is really a metal.", "r²SCAN+U can choose the wrong magnetic order, or give one to a crystal that really has none."], "caution": "Some of these results are doubtful; see the notes after them.", "structure": {"cell": {"a": 4.937, "b": 5.078, "c": 5.443, "alpha": 62.43, "beta": 88.78, "gamma": 61.73}, "sites": [["Cu", "1a", 0, 0, 0], ["Mo", "1f", 0.5, 0, 0.5], ["F", "2i", 0.1234, 0.1227, 0.2601], ["F", "2i", 0.2405, 0.1438, 0.7559], ["F", "2i", 0.4113, 0.4669, 0.2615]], "relaxed_in": "r²SCAN+U (U = 2.7 eV on Mo)", "before_relaxation": {"source": "a calculated one from the Materials Project", "space_group": "P-1", "cell": {"a": 4.92, "b": 5.034, "c": 5.438, "alpha": 63.2, "beta": 89.1, "gamma": 61.28}, "sites": [["Cu", "1a", 0, 0, 0], ["Mo", "1f", 0.5, 0, 0.5], ["F", "2i", 0.1203, 0.1291, 0.2609], ["F", "2i", 0.2433, 0.1493, 0.7503], ["F", "2i", 0.4192, 0.4619, 0.2646]]}}, "values": {"formation_energy_eV_per_atom": -2.4, "energy_above_hull_meV_per_atom": 0, "band_gap_eV": 0.97, "gap_is_direct": false, "least_direct_gap_eV": 0.99, "density_g_per_cm3": 4.41, "volume_Å3_per_atom": 12.88, "magnetic_order": "ferrimagnetic", "kind_of_order_is_decided_in_this_method": true, "net_moment_μB_per_formula_unit": 1.0, "dimensions_of_bonding": 3, "is_polar": false, "nearest_neighbours_Å": {"Cu–F": 1.89, "Mo–F": 1.92}, "neighbours": {"Cu": "6 F (2 at 1.89, 2 at 1.99 and 2 at 2.20 Å) [CuF₆ octahedron, uneven bonds]", "Mo": "6 F (2 at 1.92, 2 at 1.95 and 2 at 2.02 Å) [MoF₆ octahedron]", "F1": "1 Mo at 1.95 Å and 1 Cu at 1.99 Å (Mo–F–Cu 141°)", "F2": "1 Cu at 1.89 Å and 1 Mo at 2.02 Å (Cu–F–Mo 137°)", "F3": "1 Mo at 1.92 Å and 1 Cu at 2.20 Å (Mo–F–Cu 139°)"}, "shortest_distances_of_other_pairs_Å": {"Cu–Mo": 3.64}, "lowest_mixture_of_other_formulas": [{"formula": "CuF2", "space_group": "P2_1/c", "share_of_atoms": 0.375, "formation_energy_eV_per_atom": -1.847, "structure_is_from": "the Materials Project"}, {"formula": "MoF5", "space_group": "C2/m", "share_of_atoms": 0.375, "formation_energy_eV_per_atom": -2.623, "structure_is_from": "the Materials Project"}, {"formula": "MoF3", "space_group": "R-3c", "share_of_atoms": 0.25, "formation_energy_eV_per_atom": -2.795, "structure_is_from": "the Materials Project"}], "energy_above_that_mixture_meV_per_atom": -25}, "notes_on_the_results": {"notes": ["DFT reaches this structure both by itself and after a learned potential has taken the relaxation's first steps. No distortion of lower symmetry was looked for, except any that an order of spins or orbitals brings, so the crystal may be unstable against one.", "Through its 6 F, Cu shares corners with 6 Mo. Through its 6 F, Mo shares corners with 6 Cu.", "No other structure of this formula was found to lie lower.", "The relaxed crystal is itself among the listed phases, one from the Materials Project, and the Materials Project or the COD lists a sample in its space group.", "Occupations of the d shells' natural orbitals, out of 1 for each spin, with U = 2.7 eV on Mo: Mo, majority 0.96, 0.95, 0.31, 0.26, 0.24 and minority 0.28, 0.25, 0.19, 0.15, 0.13.", "The electrons with a U may settle in several states, and this is the lowest that a search found in this cell.", "The band gap is indirect, from Γ to a point near k = (0.24, 0.46, −0.25). Both edges of the gap belong to the majority spin. The least direct gap within one spin lies at a point near k = (0.32, 0.44, 0.66). Here k is in the reciprocal axes of the conventional cell."]}, "run_times": {"relaxation_and_ground_state": ["r²SCAN+U single point, 7 runs (8 atoms): from 9 s (48 k-points, spin-polarised, light settings) to 17 s (80 k-points, spin-polarised) on 4 vCPUs (AMD EPYC), summing to 92 s.", "r²SCAN+U single point, 28 runs (spin-polarised): from 8 s (8 atoms, 216 k-points, light settings) to 35 s (32 atoms, 96 k-points) on 16 vCPUs (AMD EPYC), summing to 6.2 min.", "r²SCAN+U search for the lowest filling of the orbitals, 3 runs (8 atoms, 3×3×3 k-mesh, spin-polarised, light settings): 10 to 91 s each on 4 vCPUs (AMD EPYC), summing to 2.5 min.", "r²SCAN+U relaxation, 6 runs: from 14 s (8 atoms, 100 k-points, spin-polarised, 8 steps) to 54 s (8 atoms, 432 k-points, spin-polarised, 13 steps) on 16 vCPUs (AMD EPYC), summing to 3.0 min.", "r²SCAN+U single point with band energies, 3 runs (8 atoms, 384 k-points, spin-polarised): from 12 s (bands at 15 k-points) to 24 s (bands at 655 k-points) on 16 vCPUs (AMD EPYC), summing to 51 s.", "Together these used 3.0 vCPU-hours."]}}